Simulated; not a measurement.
{"formula": "RbNaS", "space_group": "P4/nmm", "property": "point defect", "of": {"defect": "Ba on Rb's site"}, "method": {"name": "HSE06 supercell at one k-point, with the atoms held where r²SCAN+rVV10 left them after a search in PBEsol, and corrected for its size", "program": "VASP 6.6.1, with our DFT code for the band gap and the permittivities, and pydefect 0.10.1 for the correction"}, "notes": ["Charges from +1 to −1 were calculated, in a supercell of 48 atoms whose images lie 12.0 Å apart. There, at one mean-value k-point, away from Γ, VASP relaxed ten defect structures with PBEsol, and then, with r²SCAN+rVV10, the best at each charge that the defect held. A relaxation stops, often at its first step in the second functional, once it is predicted to gain under 4 meV more in the first or 8 meV in the second, and that gain is counted. One that runs out of steps may have up to 50 meV left. The size correction (after Kumagai and Oba) uses a static permittivity of 6.9 to 7.6 by axis.", "Only the nearest neighbours are listed, so longer bonds may be left out.", "The remaining notes are on the crystal's structure and ground state.", "The gap in r²SCAN+rVV10 is typically 20 to 30% too narrow, by our tests."], "caution": "Some of these results are doubtful; see the notes after them.", "values": {"host_band_gap_eV": 3.46, "stable_charges": [1, 0], "further_charges_may_be_stable": true, "transition_levels": [{"charges": "+1/0", "above_valence_band_eV": 3.39, "below_conduction_band_eV": 0.08, "kind": "shallow donor"}]}, "structure": {"origin_choice": 2, "cell": {"a": 4.664, "c": 7.508}, "sites": [["Rb", "2c", 0.25, 0.25, 0.3509], ["Na", "2a", 0.75, 0.25, 0], ["S", "2c", 0.25, 0.25, 0.7943]], "relaxed_in": "r²SCAN+rVV10", "starting_structure": "a measured one from the Crystallography Open Database"}, "ground_state": {"method": "r²SCAN+rVV10", "program": "our DFT code", "energy_above_hull_meV_per_atom": 0, "magnetic_order": "none"}, "notes_on_the_results": {"notes": ["VASP then ran HSE06 on two of the defect's structures and on the perfect cell, with the atoms held. Those are the states that were stable in r²SCAN or might become so, and the hybrid hasn't tested any other charge. The valence-band top is the perfect cell's highest level, moved by r²SCAN's step from its k-point to the true top, and the gap of 3.5 eV is HSE06's by our DFT code.", "As the Fermi level rises through the gap, the defect's charge goes from +1 to 0. (+1/0) is shallow: no deeper state of its electron was found, and a hydrogen-like model with a calculated band mass of 0.3 free-electron masses binds it by roughly 0.076 eV. No negative state was found to be stable in the gap.", "Counting from the valence-band top, the study from r²SCAN+rVV10's energies, in the same gap, has (+1/0) shallow, about 0.076 eV from the conduction-band bottom by a hydrogen-like model.", "At a charge of +1, it has 5 S at 3.20 to 3.29 Å, 4 Na at 3.53 Å and 4 Rb at 4.14 Å, where Rb had 5 S at 3.33 to 3.47 Å, 4 Na at 3.52 Å and 4 Rb at 3.99 Å.", "In HSE06 some of the charge is in a band at a charge of 0, so that state is left out.", "At a charge of −1 the extra electrons spread widely from each of the search's usual starting structures that settled in PBEsol, whose conduction band lies too low. So four distorted starting structures were relaxed again at a k-point where that band lies 0.87 eV higher. None gave a settled structure with those electrons localised in the gap. A DX centre isn't ruled out.", "These further numbers aren't settled. A state at a charge of 0 isn't counted, since some of the charge is in a band. If it is counted, then by HSE06's own states, at +1 and 0, (+1/0) lies 0.20 eV inside the conduction band. The energy of so spread an electron depends on the cell. At its one k-point, the perfect crystal's lowest empty level lies 0.53 eV above the conduction-band bottom, and the electron gains up to 0.10 eV by exchange with itself.", "A shallow level's depth isn't the hybrid's own, since the model takes its mass and permittivity from the study in r²SCAN. HSE06 often makes so wide a gap too narrow, by a few tenths of an eV or, in the widest, by over 2 eV, so levels may lie further from one edge or both than is given, and one just inside the true gap may be missed.", "The remaining notes are on the crystal's structure and ground state.", "Learned potentials relaxed some other structures of this formula and put them higher, and DFT didn't calculate them, so one may still be lower."], "on_the_method": {"known_error": "Twenty donors' levels were 0.13 eV from measured ones on average, but the eight deeper than 0.1 eV were 0.3 off and the worst 1.2."}}, "run_times": {"this_property": ["Our DFT code, r²SCAN single point, 2 runs (6 atoms): 6 s (75 k-points) and 9 s (256 k-points) on 4 vCPUs (AMD EPYC).", "Our DFT code, r²SCAN single point with band energies, 3 runs (6 atoms, 75 k-points): from 4 s (bands at 5 k-points) to 10 s (bands at 63 k-points) on 4 vCPUs (AMD EPYC), summing to 22 s.", "Our DFT code, HSE06 single point (6 atoms, 32 k-points): 8 s on 16 vCPUs (Intel Xeon).", "Our DFT code, r²SCAN single point with band energies (6 atoms, 128 k-points, bands at 4 k-points): 5 s on 4 vCPUs (Intel Xeon).", "Our DFT code, r²SCAN DFPT Γ-point phonons, permittivity and Born charges with their ground state (6 atoms, 75 k-points, further k-points of its own for the field's response): 22 s on 4 vCPUs (Intel Xeon).", "pydefect, finite-size charge corrections, 10 runs: 2 to 3 s each on 4 vCPUs, summing to 25 s.", "Its runs, timed or not, include those on the perfect crystal, and the semilocal search for the defect's structures."]}}